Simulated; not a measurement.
{"material": "amorphous Si₇₉Ti₁₃Al₈ oxide", "nominal_atomic_percent": {"Al": 2.7, "O": 66.22, "Si": 26.69, "Ti": 4.39}, "how_its_cells_were_made": "The learned potential PET-MAD-S 1.6 cooled 6 melts of about 100 atoms (starting temperature 4100 to 4300 K) at 89 to 94 K/ps, with its pressure corrected to DFT's, to 45% of their starting temperature, and then to 300 K in a few ps. VASP, in r²SCAN+rVV10 without spin, then relaxed each glass's atoms and volume at 0 K. Springs kept the hot anions from pairing. So fast a quench leaves more disorder than a real glass has, and the composition may really crystallise or unmix.", "cell": "Number 1 of 6. One cell's values scatter about the glass's.", "atoms_in_the_cell": {"Al": 2, "O": 67, "Si": 27, "Ti": 5}, "structure": {"method": "A learned potential's quench, last relaxed in r²SCAN+rVV10 by our DFT code.", "cubic_cell_side_angstrom": 11.154, "positions_angstrom": {"Al": [[6.53, 0.03, 3.4], [8.31, 5.57, 3.08]], "O": [[0.98, 7.75, 6.9], [5.82, 7.91, 7.84], [8.4, 7.58, 7.75], [9.32, 9.34, 1.83], [8.75, 2.02, 1.87], [6.43, 1.9, 3.07], [7.22, 8.63, 0.35], [3.42, 4.64, 10.56], [6.3, 9.39, 3.72], [8.2, 0.8, 6.45], [10.5, 3.36, 9.07], [4.36, 3.34, 6.51], [5.79, 0.17, 7.72], [4.78, 9.05, 0.99], [6.81, 2.71, 0.38], [1.88, 9.53, 2.38], [9.43, 7.6, 10.2], [10.66, 0.33, 5.5], [0.0, 1.08, 7.86], [3.41, 8.59, 7.27], [1.15, 2.41, 3.42], [3.72, 2.05, 4.2], [1.43, 7.22, 9.42], [6.8, 7.34, 5.54], [0.58, 8.94, 0.18], [2.26, 4.09, 1.69], [7.32, 4.31, 2.34], [10.59, 6.21, 8.16], [10.94, 9.5, 3.95], [5.91, 10.59, 10.26], [0.15, 2.74, 1.02], [1.49, 1.93, 9.78], [8.66, 8.34, 4.12], [8.67, 11.03, 3.93], [2.25, 4.14, 5.0], [7.32, 9.64, 6.5], [6.02, 0.52, 5.11], [4.16, 6.33, 6.21], [4.32, 6.77, 2.45], [2.17, 8.69, 4.83], [10.15, 1.08, 10.3], [11.1, 11.14, 1.62], [11.12, 4.73, 2.69], [8.82, 5.03, 4.6], [3.62, 0.39, 9.34], [9.41, 6.5, 1.97], [3.46, 2.13, 0.3], [5.17, 6.6, 0.02], [1.71, 1.69, 5.91], [0.44, 6.36, 0.58], [4.12, 6.33, 8.77], [2.77, 7.54, 0.46], [0.68, 7.24, 3.07], [4.82, 4.07, 1.5], [6.6, 10.91, 1.64], [9.09, 3.93, 6.97], [1.88, 5.3, 7.57], [6.97, 3.28, 5.56], [1.53, 10.36, 6.78], [9.29, 2.45, 4.75], [5.94, 4.56, 9.75], [2.17, 11.04, 0.22], [6.94, 6.73, 3.06], [5.51, 2.01, 9.46], [7.91, 2.87, 9.13], [8.57, 5.3, 9.22], [5.05, 4.48, 4.18]], "Si": [[3.48, 3.68, 0.72], [1.16, 8.72, 3.58], [4.26, 7.53, 1.02], [6.77, 0.01, 6.46], [0.73, 0.58, 6.52], [4.68, 5.53, 10.05], [2.25, 2.54, 4.63], [5.23, 0.46, 9.2], [9.21, 0.91, 5.19], [9.04, 3.88, 8.57], [7.04, 8.04, 4.1], [11.07, 6.22, 2.1], [0.98, 6.56, 8.01], [2.04, 8.87, 6.44], [8.52, 3.72, 5.47], [6.56, 3.08, 10.0], [1.14, 10.18, 1.09], [1.31, 7.51, 10.98], [7.12, 8.11, 6.93], [2.68, 1.1, 10.46], [7.26, 2.69, 1.93], [9.43, 9.59, 3.45], [0.89, 3.47, 2.24], [11.11, 1.88, 9.25], [6.11, 9.88, 0.55], [9.23, 6.73, 8.83], [4.38, 7.3, 7.5]], "Ti": [[10.16, 1.38, 0.93], [8.81, 8.03, 0.7], [5.42, 5.3, 2.7], [3.22, 4.76, 6.39], [5.29, 2.77, 5.0]]}}, "density": {"method": "The volume that VASP's r²SCAN+rVV10 gave after the learned potential's quench.", "known_error": "It was 4% from the measured density (root mean square) in 45 oxide glasses and dense films.", "g_per_cm3": 2.54}, "thermal_conductivity": {"method": "Calculated by the harmonic theory of Allen and Feldman, in r²SCAN+rVV10 without spin, by our plane-wave PAW DFT code. That relaxed the cell's atoms again at its volume, to 0.003 eV/Å, and found its force constants by perturbation theory, at 500 eV and Γ. They were interpolated to 4×4×4 wavevectors, with the long-ranged forces of the Born charges. A mode's diffusivity sums its couplings to the others by the heat flux, and we gave that sum's delta function a Gaussian's standard deviation of 1.4 meV, which is four spacings of the lower half of the modes. The modes have Bose–Einstein statistics, and the structure is frozen at every temperature. Anharmonicity, the long free paths of sound waves, any electrons' heat and a film's interfaces are left out.", "known_error": "It usually reads low, and it failed its check on films. For about 55 bulk oxide glasses at room temperature, it gave a median 0.8 of the measured value, and 0.65 to 1.1 for eight in ten. About a quarter of those were measured as diffusivities, which we multiplied by our own heat capacities. For 19 oxide and nitride films the median was 0.8 too, but that range was 0.5 to 1.6, and it predicted the changes between one laboratory's films no better than assuming none. In–Zn and In–Ga–Zn oxides read 0.45 to 0.75, and no oxide of Hf or Zr could be checked. Other temperatures are nearly unchecked, and the cold values can be much lower still, as Si₃N₄'s was at 100 K.", "at_300_k_w_per_m_k": 1.04, "along_x_y_and_z_at_300_k_w_per_m_k": [1.0, 1.06, 1.05], "by_temperature_w_per_m_k": {"100 K": 0.509, "150 K": 0.713, "200 K": 0.856, "250 K": 0.96, "300 K": 1.04, "400 K": 1.14, "500 K": 1.21, "600 K": 1.25}}, "dielectric_response": {"method": "Perturbation theory in r²SCAN+rVV10 by our DFT code, on a shifted 2×2×2 mesh, with the ions' part from the harmonic modes at Γ. One soft mode can dominate that part in a cell.", "known_error": "These weren't themselves checked against measurements. In 356 oxide cells both constants were a median 2% above those of a method in VASP, whose static constant erred by about 25% against measured oxides. That one was 1.6 to 1.8 times too high for five of nine films with much La or Zr, and only 0.4 to 0.6 of the four highest measured constants, those of Nb₂O₅, SrTa₂O₆, LaLuO₃ and a bismuth borate.", "electronic_dielectric_constant": 2.54, "static_dielectric_constant": 5.52, "mean_born_charges_e": {"Al": 2.75, "O": -1.75, "Si": 3.42, "Ti": 3.9}}, "run_times": ["r²SCAN+rVV10 relaxation, perturbation theory with a field and Allen–Feldman sums in our DFT code (101 atoms): 505 s on 16 vCPUs (AMD EPYC)."]}